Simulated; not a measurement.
{"property": "binding of a point defect to a dislocation", "host": "ZnTe", "host_structure": "zinc-blende", "dislocation": "30° Shockley partial", "burgers_vector": "1/6⟨112⟩, 2.50 Å long", "line": "⟨110⟩", "glide_plane": "{111}", "core": "Zn core", "form": "glide set, unreconstructed", "defect": "Al in place of Zn", "series": ["Substitutes for Zn, and its vacancy, at the 30° Shockley partial (Zn core) in ZnTe, by defect", "Al in place of Zn at the dislocations of ZnTe, by dislocation"], "definition": "The defect's energy in the perfect crystal less that at its best place found at the core, each over the same cell without it, so that a positive value means attraction. The defect is defined by the atoms added and removed, and may take any shape. The main value has the Fermi level at the middle of each method's own gap, and on each side the charge that HSE06 makes stable there, among those found. The cores' own bands keep their filling.", "cell": "A periodic cell of 576 atoms, 17.3 Å long along the line, has two straight dislocations of opposite sign, joined by a ribbon of intrinsic stacking fault. Each lies 21 Å from the nearest other, and the cell was strained to cancel its mean stress, except along the line. The two cores are chemically unlike, and can carry opposite charges, which shifts each one's electrostatic potential. One dislocation takes the defect.", "method": "Plane-wave PAW DFT in our DFT code, at 0 K, with no vibrations or spin–orbit coupling. Every run has a cutoff of 330 eV (the middle of its fade, and below the program's default for many elements), with our DFT code's larger frozen core for Te, and Gaussian smearing of 0.01 eV. r²SCAN relaxed the structures, at its own lattice. The values in HSE06 and a dielectric-dependent r²SCAN hybrid (12.7% exact exchange, which is 1/ε∞ in r²SCAN) are single points on those. Each supercell's energy follows our DFT code's search for lower electronic states, magnetic ones included. The reference is a perfect supercell of 576 atoms with the same length along the line. Forces are under 0.02 eV/Å, at the k-point (¼, ¼, ¼). Charged cells have Kumagai and Oba's correction, with r²SCAN's static permittivity (a mean of 10.5), and the two cells are aligned by the potential at the atoms farthest from the cores. A charge counts only where our own test finds its carriers bound to the defect, and not spread through the cell or along a core. A carrier that only a hybrid's own relaxation would trap is missed.", "search": "At the core the learned potential PET-MAD made 56 relaxations, from unlike sites and from random leaps. At each charge of the main search another learned potential relaxed 35 starts. DFT relaxed 27 structures: the lowest of those and some sites picked for their strain or bonding, and at other charges its own lowest and some with a bond opened, and some for their likeness to the crystal's best. The perfect crystal was searched likewise, with 9 in DFT.", "known_errors": "This kind of calculation missed its small check against measurements. In Si, r²SCAN binds neutral O 44% and neutral B 90% more strongly than measured, and neutral Au 53% more weakly, though measurements average over sites. A weaker check of sites, mostly against images of nitride alloys, passed with 9 of 10: in eight cases in GaN, AlN and diamond (four from one experiment) r²SCAN puts the solute on the observed side of the core, as its size alone would, and in GaN it picks the dislocation that gathers more Al, but not the one that gathers more Mg. Binding energies in other hosts, and the charge levels, are unchecked. In 15 repeats, a cell with 1.8 times the atoms changed r²SCAN's binding by 0.025 eV (3%) on average, and by up to 0.08 eV (20%) for a charged dopant in GaAs. In 5, a longer line changed it by 0.016 eV (1%) on average. In 29 random cases, two searches from different seeds, one twice as wide and neither with exchanges of atoms, gave main values within 0.05 eV in 25. For a vacancy and an interstitial in SiC they differed by 0.6 and 0.7 eV (19 and 66%). In 6 cases the energy at some charge differed by over 0.1 eV, so the other charges and the levels are less sure. On 67 bindings in 14 semiconductors, r²SCAN in VASP differed by 0.024 eV (2%) on average, and at most by 0.18 eV (43%), for Cu in InP. That leaves out five in which VASP ended in another spin state, and those in which it gave no value. In 58 tests of r²SCAN, PBEsol and RPBE on small cells, these settings gave forces within 0.5% of those at 600 eV with the default cores.", "doubts": ["A charged defect's binding here includes the electrostatic potential of a charged line, which depends on the distance to the other core, and in a real crystal on its screening."], "charge": {"at_the_core": -1, "in_the_perfect_crystal": 1}, "binding_energy_eV": {"r²SCAN": 0.48, "HSE06": 0.31, "dielectric-dependent r²SCAN hybrid": 0.44}, "agreement": "All find attraction. They span 0.17 eV, or 41% of their mean size.", "by_charge": {"+1": {"r²SCAN at the core": "4 Te at 2.62–2.66 Å, 0.0 μB", "r²SCAN in the perfect crystal": "4 Te at 2.65 Å, 0.0 μB", "binding_eV": {"r²SCAN": -0.18, "HSE06": -0.19}}, "0": {"r²SCAN at the core": "4 Te at 2.62–2.67 Å, 1.0 μB", "r²SCAN in the perfect crystal": "leaves electrons in a band"}, "−1": {"r²SCAN at the core": "1 Zn + 3 Te at 2.45–2.74 Å, 0.0 μB", "r²SCAN in the perfect crystal": "3 Te + 3 Zn at 2.79–2.96 Å, 0.0 μB, and metastable, as freeing carriers to a band gains 0.38 eV"}, "−2": {"r²SCAN at the core": "1 Zn + 3 Te at 2.45–2.73 Å, 1.0 μB, but not stable while the clean core is neutral, so the core itself may hold these carriers", "r²SCAN in the perfect crystal": "not calculated"}, "−3": {"r²SCAN at the core": "1 Zn + 3 Te at 2.45–2.73 Å, 0.0 μB, but not stable while the clean core is neutral, so the core itself may hold these carriers", "r²SCAN in the perfect crystal": "leaves electrons in a band"}}, "charge_levels": {"about": "Transitions between the charges that count, in eV above the perfect crystal's valence edge, so with no shallow, hydrogen-like ones. HSE06 has only the charges that r²SCAN makes stable, or nearly so, in or near its gap, at the core or in the crystal. The core's are given only within the window in which the clean core stays neutral, as judged by the clean array's bands and by opening or forming a bond to trap two carriers, with like trials of one.", "r²SCAN": {"crystal's_gap": 1.8, "in_the_perfect_crystal": "none found", "window": [0.44, 1.04], "at_the_core": {"+1/−1": 0.57}, "binding_eV_with_the_Fermi_level_at_the_window's_ends": [-0.18, 0.76]}, "HSE06": {"crystal's_gap": 2.24, "in_the_perfect_crystal": "none found", "window": [0.5, 1.39], "at_the_core": {"+1/−1": 0.87}, "binding_eV_with_the_Fermi_level_at_the_window's_ends": [-0.19, 0.84]}}, "by_place": {"about": "r²SCAN's binding at each unlike place that it relaxed, with the charge +1 there and in the perfect crystal. It leaves out 1 where the defect didn't hold that charge or the other dislocation changed, which may be lower.", "columns": ["x from the core's middle (Å)", "y", "the clean site's volume (% over the crystal's)", "nearest atoms", "binding (eV)"], "rows": [[-10.7, -10.7, 0.0, "4 Te at 2.65 Å", 0.0, "between the dislocations"], [-5.0, 3.4, -1.3, "4 Te at 2.62–2.66 Å", -0.18], [2.5, 3.5, -2.4, "4 Te at 2.61–2.66 Å", -0.24], [-1.3, 3.6, -2.4, "4 Te at 2.61–2.66 Å", -0.3], [-2.0, -3.7, 3.3, "4 Te at 2.63–2.70 Å", -0.34], [1.9, -3.7, 4.2, "4 Te at 2.65–2.70 Å", -0.35], [0.0, 0.2, 14.9, "3 Te at 2.56 Å", -0.92]]}, "structures_in_r²SCAN": {"about": "Of the main states. Atoms are given in Å from the guest, with z along the line, and at the core y normal to {111}. The crystal's nearest neighbours are 2.65 Å apart. A Löwdin charge depends on its basis, and suits only a comparison of the two places.", "clean_core": {"period_ang": 4.32, "in_8.65_ang_of_line": {"rings_of_3_4_5_or_7_atoms": {}, "atoms_without_their_four_usual_neighbours": {"Zn bonded to 3 Te": 2}}, "shortest_and_longest_bonds_ang": {"Zn–Te": [2.56, 2.72]}, "least_and_greatest_bond_angle_deg": [93, 125]}, "at_the_core": {"ang_from_the_core's_middle": 0.2, "side": "level with its middle", "clean_site's_Voronoi_volume_percent_over_the_crystal's": 14.9, "clean_site's_neighbours": {"Te": 3}, "electron's_potential_energy_at_the_clean_site_over_the_far_atoms'_eV": -0.73, "nearest_atoms": "1 Zn + 3 Te at 2.45–2.74 Å", "ang_off_its_site": 0.94, "host_atoms_that_moved_over_0.3_bonds": 1, "Lowdin_charge_e": -0.31, "moment_added_to_the_cell_muB": 0.0, "charge_correction_eV": 0.06, "atoms": ["Al 0.00 0.00 0.00", "Zn -0.10 0.00 -2.45", "Te 2.30 -1.21 0.53", "Te -0.01 2.50 0.97", "Te -2.11 -1.10 1.35", "Zn -3.56 -0.30 -0.81", "Zn -1.26 3.43 -1.19", "Zn 3.45 -0.33 -1.74", "Te -2.37 -1.20 -2.99", "Te -0.07 2.50 -3.35", "Zn 2.48 3.34 0.72", "Zn 1.94 -3.86 0.06", "Zn 3.53 -0.22 2.68", "Te 2.00 -1.12 -3.84", "Te -3.67 2.37 -0.98", "Te 3.63 2.34 -1.45", "Zn -1.94 -3.77 1.71", "Te -0.61 -4.61 -0.38"]}, "in_the_perfect_crystal": {"nearest_atoms": "4 Te at 2.65 Å", "ang_off_its_site": 0.0, "host_atoms_that_moved_over_0.3_bonds": 0, "Lowdin_charge_e": 0.23, "moment_added_to_the_cell_muB": 0.0, "charge_correction_eV": 0.07, "atoms": ["Al 0.00 0.00 0.00", "Te 0.00 2.65 0.00", "Te -2.49 -0.88 0.00", "Te 1.25 -0.88 2.16", "Te 1.25 -0.88 -2.16", "Zn -1.28 3.54 2.21", "Zn -3.76 0.02 2.21", "Zn -0.03 0.02 4.36", "Zn -3.76 0.02 -2.21", "Zn -1.28 3.54 -2.21", "Zn 3.79 0.02 2.15", "Zn 1.24 -3.58 2.15", "Zn -0.03 0.02 -4.36", "Zn 1.24 -3.58 -2.15", "Zn 3.79 0.02 -2.15", "Zn -2.48 -3.58 0.00", "Zn 2.55 3.54 0.00"]}}, "run_times": ["r²SCAN relaxation of the host alone in the dipole's cell, with a search for lower electronic states, in our DFT code (576 atoms): 57 s on one H100.", "a search of a defect's sites and shapes, with the learned potential PET-MAD, 2 runs (576 atoms): 142 to 206 s each on 16 vCPUs (AMD EPYC, Intel Xeon).", "r²SCAN relaxation of the defect in the dipole's cell, with a search for lower electronic states, in our DFT code, 27 runs (576 atoms): 54 to 355 s each on one H100.", "relaxations with a learned potential, and not DFT, 9 runs (576 atoms): 3 to 12 s each on one shared H100.", "r²SCAN relaxation of the host after the guest has left, in the dipole's cell, with a search for lower electronic states, in our DFT code, 6 runs (576 atoms): 71 to 83 s each on one H100.", "HSE06 single point of the defect in the dipole's cell, with a search for lower electronic states, in our DFT code, 3 runs (576 atoms): 135 to 140 s each on one H100.", "HSE06 single point of the host alone in the dipole's cell, with a search for lower electronic states, in our DFT code (576 atoms): 124 s on one H100.", "r²SCAN relaxation of carriers that the clean core traps, in the dipole's cell, with a search for lower electronic states, in our DFT code, 6 runs (576 atoms): 71 to 359 s each on one H100.", "HSE06 single point of carriers that the clean core traps, in the dipole's cell, with a search for lower electronic states, in our DFT code, 3 runs (576 atoms): 129 to 148 s each on one H100.", "dielectric-dependent r²SCAN hybrid single point of the defect in the dipole's cell, with a search for lower electronic states, in our DFT code (576 atoms): 194 s on one H100.", "dielectric-dependent r²SCAN hybrid single point of the host alone in the dipole's cell, with a search for lower electronic states, in our DFT code (576 atoms): 190 s on one H100.", "r²SCAN relaxation of the host alone in the perfect supercell, with a search for lower electronic states, in our DFT code (576 atoms): 49 s on one H100.", "r²SCAN relaxation of the defect in the perfect supercell, with a search for lower electronic states, in our DFT code, 9 runs (576 atoms): 56 to 130 s each on one H100.", "HSE06 single point of the defect in the perfect supercell, with a search for lower electronic states, in our DFT code, 2 runs (576 atoms): 137 to 143 s each on one H100.", "HSE06 single point of the host alone in the perfect supercell, with a search for lower electronic states, in our DFT code (576 atoms): 127 s on one H100.", "dielectric-dependent r²SCAN hybrid single point of the defect in the perfect supercell, with a search for lower electronic states, in our DFT code (576 atoms): 191 s on one H100.", "dielectric-dependent r²SCAN hybrid single point of the host alone in the perfect supercell, with a search for lower electronic states, in our DFT code (576 atoms): 191 s on one H100."]}